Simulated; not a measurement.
{"formula": "BaAg2VSe3S", "space_group": "P1", "property": "plasma frequency and Fermi velocity", "method": {"name": "r²SCAN+rVV10", "program": "The DFT code and BoltzTraP2 26.3.1", "known_error": "In our tests on 28 metals, its plasma frequencies missed the measured ones by 13% in the median and were mostly too high, most of all in the magnets Fe and FeSn, at 1.7 and 2.6 times the measured."}, "notes": ["BoltzTraP2 interpolated the bands from 1472 irreducible k-points. The sums over the Fermi surface are at 300 K, without spin–orbit coupling. The plasma frequency is Drude's, unscreened. All electrons are taken to have one mean free path λ, which isn't calculated. Correlations that make electrons heavier are left out.", "These are the figures of the magnetic order that is given, and can change much with that order.", "The remaining notes are on the crystal's structure and ground state.", "Without a U, r²SCAN+rVV10 can turn an insulating sulfide or selenide with moments into a metal, as r²SCAN did GaV₄S₈ in our tests, though most such metals had no gap in HSE06 either.", "r²SCAN+rVV10 can give a metal moments that are too large, or that the real one lacks, and can choose the wrong order."], "caution": "Some of these results are doubtful; see the notes after them.", "values": {"plasma_frequency_eV": 0.79, "rms_fermi_velocity_1e5_m_per_s": 2.55, "resistivity_times_mean_free_path_1e-16_ohm_m2": 225, "lowest_plasma_frequency_eV": 0.67, "highest_plasma_frequency_eV": 0.88, "resistivity_times_mean_free_path_along_best_axis_1e-16_ohm_m2": 188, "resistivity_times_mean_free_path_along_worst_axis_1e-16_ohm_m2": 282, "spin_polarisation_of_current_percent": -9}, "structure": {"cell": {"a": 6.395, "b": 6.406, "c": 6.444, "alpha": 115.96, "beta": 111.51, "gamma": 100.64}, "sites": [["Ag", "1a", 0, 0, 0], ["Ag", "1a", 0.3429, 0.3703, 0.0054], ["Ba", "1a", 0.6767, 0.183, 0.4891], ["V", "1a", 0.1918, 0.6607, 0.4727], ["Se", "1a", 0.1515, 0.029, 0.4961], ["Se", "1a", 0.2168, 0.7072, 0.8686], ["Se", "1a", 0.8138, 0.328, 0.1009], ["S", "1a", 0.5454, 0.6626, 0.4988]], "relaxed_in": "r²SCAN+rVV10", "starting_structure": "a calculated one from the Open Quantum Materials Database"}, "ground_state": {"method": "r²SCAN+rVV10", "program": "dft", "energy_above_hull_meV_per_atom": 71, "magnetic_order": "ferromagnetic"}, "notes_on_the_results": {"notes": ["The plasma frequency is 0.88 eV at 11° from [011], 0.81 at 7° from [01−1] and 0.67 at 10° from the normal to the bc plane, with a root mean square of 0.79.", "The resistivity times λ is 188 × 10⁻¹⁶ Ω m² at 9° from [011], 225 at 13° from [01−1] and 282 at 16° from the normal to the bc plane, with a harmonic mean of 225.", "The mean plasma frequency is 0.54 eV for the majority spin and 0.59 eV for the minority spin, which add in squares. In these sums the two spins have 0.08 and 0.02 states per eV and atom, with root-mean-square velocities of 1.91 and 4.34 × 10⁵ m/s. With one relaxation time, the current's spin polarisation is 9%, in favour of the minority spin.", "In this method it has few carriers, whose number rests on a slight overlap of the bands, so these figures are only rough."]}, "run_times": {"this_property": ["r²SCAN+rVV10 single point with band energies, 6 runs (8 atoms, 8×8×8 k-mesh, spin-polarised): from 73 s (bands at 320 k-points) to 2.0 min (bands at 736 k-points) on 16 vCPUs (AMD EPYC), summing to 9.3 min.", "BoltzTraP2, band interpolation and Boltzmann transport, 3 runs (8 atoms, 3 bands): from 4 s (197 irreducible k-points) to 11 s (1,472 irreducible k-points) on 4 vCPUs (Intel Xeon), summing to 19 s.", "Together these used 2.5 vCPU-hours."]}}